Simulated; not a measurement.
{"formula": "Rb2AcNpTe4", "space_group": "P2/m", "property": "Mössbauer parameters", "of": {"nucleus": "237Np"}, "method": {"name": "r²SCAN+rVV10", "program": "dft", "known_error": "In our tests its isomer shifts missed 6 measured ones by 6 mm/s on average, of a range of 92."}, "notes": ["The parameters are for atoms at rest. They are calculated with harder PAW data than usual. Velocities are for the γ ray of 59.54 keV. The coupling is eQVzz, for the ground level's tabulated quadrupole moment Q of +3886 mb (Stone, IAEA, INDC(NDS)-0833, 2021).", "The isomer shift is against NpAl₂, from the density at the nucleus by a straight line that is fitted to the measured shifts of 6 sites. So few sites, of which only one is in a metal, make the known error itself unsure. The one of Np(VI) was missed by 16 mm/s when it was left out of the fit. We haven't compared this nucleus's calculated couplings with measured ones.", "Spin–orbit coupling is left out, which can move the gradients at and beside Np and Te. In our tests it moved some heavy elements' by next to nothing, and Bi's in Bi₂Se₃ by over half.", "The gradients are those of the magnetic state, whose order, uneven filling of the orbitals or slight distortion can give a site a gradient or an asymmetry that the structure's symmetry forbids.", "The remaining notes are on the crystal's structure and ground state.", "A partly filled 5f shell has several states in r²SCAN, and a calculation can end in one that is up to 0.1 eV per atom above the lowest, with another gap and another ranking of the magnetic orders.", "The ground state's moments on neptunium are the spins alone, without the orbital moments that spin–orbit coupling brings. The real moments on neptunium, and their order, may be quite different, or they may vanish.", "With moments on an open 5f shell, the gap in r²SCAN+rVV10 was typically one to two thirds of HSE06's in our tests, both without spin–orbit coupling, which may narrow them.", "With spin–orbit coupling a gap in r²SCAN+rVV10 is usually too narrow, so it needn't be nearer the real one than the gap without.", "r²SCAN+rVV10 can choose the wrong magnetic order, or give one to a crystal that really has none."], "values": {"sites": {"Np": {"isomer_shift_mm_per_s": 26, "quadrupole_coupling_mm_per_s": null}}}, "structure": {"cell": {"a": 8.211, "b": 4.723, "c": 8.867, "beta": 107.81}, "sites": [["Rb", "1a", 0, 0, 0], ["Rb", "1e", 0.5, 0.5, 0], ["Ac", "1f", 0, 0.5, 0.5], ["Np", "1g", 0.5, 0, 0.5], ["Te", "2m", 0.2492, 0, 0.7143], ["Te", "2n", 0.2739, 0.5, 0.2913]], "relaxed_in": "r²SCAN+rVV10", "starting_structure": "a calculated one from the Alexandria database"}, "ground_state": {"method": "r²SCAN+rVV10", "program": "dft", "energy_above_hull_meV_per_atom": 8, "magnetic_order": "antiferromagnetic"}, "notes_on_the_results": {"notes": ["At Np the calculation gives a quadrupole coupling eQVzz of +7.24 mm/s, from Vzz = +3.70 at 67° to its shortest bond (to Te) and η = 0.46, with Vzz in 10²¹ V/m².", "No quadrupole coupling is given as a value, since the f shell may be partly filled, and this calculation can't be relied on for which of its orbitals are filled.", "No hyperfine field is given, since at Np it usually comes mostly from the 5f electrons' orbital moment, which needs spin–orbit coupling."]}, "run_times": {"this_property": ["r²SCAN+rVV10 single point with electric field gradients (16 atoms, 60 k-points, spin-polarised, 800 eV cutoff): 8.4 min on 16 vCPUs (Intel Xeon)."]}}